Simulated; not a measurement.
{"subject": "Diffusion of one Co adatom on Ta(110) with Bi in a quarter of its top layer", "series": ["Adatoms on Ta(110) with Bi in a quarter of its top layer, in which the adatom changes", "Co adatoms on Ta(110), with a solute in a quarter of its top layer, in which the solute changes"], "substrate": "The cell has Bi₄Ta₆₀ and one adatom, in 11.41 × 11.41 Å at 109°, and is 22.5 Å high. It was cut from the bcc crystal (a = 3.294 Å in r²SCAN+rVV10), with close-packed rows along x, and its lowest 32 atoms are held. The added element's arrangement is a chosen model, p(2×2), and wasn't compared with others, such as mixed, clustered or misfitted ones. The clean slab was relaxed in each semilocal method, also from one random shake, which found nothing lower by over 0.02 eV. The lowest site's slab was also relaxed without its adatom. It ended under that clean slab, by 0.15 eV in r²SCAN+rVV10 (with atoms moved by up to 0.8 Å), 0.05 eV in PBEsol (with atoms moved by up to 0.7 Å) and 0.22 eV in RPBE (with atoms moved by up to 0.8 Å). So there adsorption energies count from that reconstructed layer, which this cell's size may select, and whose arrangement the site may or may not share. The clean surface's other values, the changes from it and the names of places are of the first structure. No other reconstruction was tried, whatever the real face does.", "method": {"r²SCAN+rVV10": "Plane-wave PAW in the DFT code, with a cutoff of 510 eV (the middle of a smooth one), 3 × 3 k-points centred on Γ, Gaussian smearing of 0.15 eV extrapolated to zero, and a dipole correction. Spin is collinear, with a free moment. Each site and saddle is converged to 0.03 eV/Å on DFT's own forces, and each saddle's DFT curvature along its path is negative or nearly zero, unless a doubt says otherwise. Forces had an SCF tolerance of 1e-6 eV an atom, which is looser than the default. Each energy had the default, and the program's search for lower electronic states.", "PBEsol": "Converged in the same way at its own lattice constant (-0.4%), with a cutoff of 420 eV. r²SCAN+rVV10's points didn't give its barriers, so it had a search of its own, from those paths.", "RPBE": "Converged in the same way at its own lattice constant (+1.4%), with a cutoff of 420 eV. r²SCAN+rVV10's points didn't give its barriers, so it had a search of its own, from those paths.", "search": "The learned potential PET-OMat-S v1.0.0, corrected to this case's 103 r²SCAN+rVV10 points, proposed the structures. From 13 unlike places it found 12 sites and traced 28 paths between sites, and 6 exchanges with one surface atom, of which DFT followed the lowest if it came within about 0.6 eV of the hops. Every energy here is DFT's, but which sites a saddle joins, and the stability of each point in other directions, rest on that corrected potential.", "left_out": "The energies have no zero-point or thermal part, and no spin–orbit coupling. The cell is neutral, and the surface has no defects but those named."}, "known_errors": ["No measurement on a strained, capped, alloyed or partly covered metal was compared. Against 87 measured barriers on flat faces, mostly of metals, r²SCAN+rVV10's median error is 26% (0.08 eV), more often too high than too low, which misses our mark of 20%. Between cases that share an adatom or a substrate and differ by over 0.1 eV, it has the right order in 169 of 186 pairs, with a mean error of 47% of the mean difference. The measurements have errors too, and those of different laboratories sometimes differ severalfold. On the 67 that all three have, the median errors are 25% in r²SCAN+rVV10, 26% in PBEsol and 19% in RPBE.", "Against 26 measured adsorption energies of metal atoms, nearly all on metals, r²SCAN+rVV10's median error is 26% (0.53 eV; always guessing the measured median gives 15%), and it binds too strongly in 21. That misses our mark of 10%.", "A harder search from other starts, begun on another potential, was made for 24 random cases of this sort. It changed none of 31 barriers by over 0.03 eV, and 2 more had a value in only one of the searches. Rearranged structures are only met by chance, and it met one over 0.1 eV below the usual search's lowest in 1 of those cases. In one its lowest site was 1.6 eV (20%) higher.", "In 15 random cases on flat metals, two more layers with a finer k-mesh and more vacuum changed barriers by a mean of 0.01 eV (2% of their mean size) and at most 0.03 eV, and adsorption energies by a mean of 0.04 eV (1% or less of their mean size) and at most 0.14 eV. In 1 case the larger cell gave no barrier. In one more the two cells' lowest sites were unlike structures, 2.8 eV apart.", "In 11 random cases on flat metals, a wider cell changed barriers by a mean of 0.01 eV (3% of their mean size) and at most 0.07 eV, and adsorption energies by a mean of 0.04 eV (1% of their mean size) and at most 0.11 eV. In one more the two cells' lowest sites were unlike structures, 1.1 eV apart."], "meanings": "An adsorption energy is from the clean slab and the free atom, and is negative where the atom binds. A barrier for hopping is the highest saddle on the lowest route that was found from the adatom's lowest site to a copy of it, less that site's energy. A structure counts as rearranged, and not as a site, if an atom of the slab has left its place, or if the adatom lies over 2 Å below where it would touch the slab from above (by covalent radii). In an exchange the adatom takes a surface atom's place, and that atom becomes the adatom. Its barrier also counts from the lowest site.", "doubts": ["Some of these results are doubtful; see the notes after them."], "energies_eV": {"barrier for hopping, in the easiest direction": {"r²SCAN+rVV10": 0.945, "PBEsol": 1.184}, "barrier for exchange with a surface atom": {"r²SCAN+rVV10": 0.183, "PBEsol": 0.172, "RPBE": 0.214}, "adsorption energy": {"r²SCAN+rVV10": -3.943, "PBEsol": -5.081, "RPBE": -3.781}, "energy after an exchange, from the adatom's lowest site": {"r²SCAN+rVV10": -1.67}, "adsorption energy in the rearranged structure": {"r²SCAN+rVV10": -5.613}}, "not_found": ["RPBE has no barrier for hopping in the easiest direction, as it didn't converge on a saddle at the top of the path."], "agreement_between_methods": ["The barrier for hopping spans 0.239 eV among these 2 methods, or 22% of their mean size.", "The adsorption energy spans 1.300 eV among these 3 methods, or 30% of their mean size.", "Of the easiest hop and exchange, exchange is lower in r²SCAN+rVV10 and PBEsol.", "They agree on the sign of each energy that more than one of them gives."], "routes_in_r²SCAN+rVV10": {"barrier for hopping, in the easiest direction": "Routes of this height span the whole plane. On the corrected potential one of them has 6 moves, of 0.5, 0.2, 2.1, 0.5, 2.9 and 0.2 Å, and advances by (-1.9, 5.4) Å. A move of under 0.3 Å is the surface's own rearrangement, such as a dimer's flip.", "barrier for exchange with a surface atom": "On the corrected potential the Bi atom that is pushed out ends 2.8 Å from where the adatom was."}, "sites_and_saddles_in_r²SCAN+rVV10": {"lowest site": {"nearest_neighbours_A": "1 Ta at 2.39, 2 Ta at 2.46, 1 Bi at 2.59", "height_over_the_clean_slab's_outermost_atom_A": 0.58, "most_displaced_atom_of_the_slab": "Bi, by 0.87 Å", "adatom's_Bader_charge_e": -0.6, "adatom's_Hirshfeld_moment_muB": 1.38, "cell's_moment_muB": 1.26, "atoms_around_the_adatom_A": "Co 0.00 0.00 0.00; Ta 1.67 -1.18 -1.24; Ta 1.25 1.66 -1.32; Ta -1.15 -1.73 -1.32; Bi -2.02 1.42 -0.80; Ta -0.28 0.19 -3.37"}, "saddle of the hop": {"energy_over_the_lowest_site_eV": 0.945, "nearest_neighbours_A": "1 Ta at 2.32", "height_over_the_clean_slab's_outermost_atom_A": 1.14, "most_displaced_atom_of_the_slab": "Bi, by 0.88 Å", "adatom's_Bader_charge_e": -0.31, "adatom's_Hirshfeld_moment_muB": 1.8, "cell's_moment_muB": 1.31, "adatom's_rough_share_of_the_motion_along_the_path": 0.91, "atoms_around_the_adatom_A": "Co 0.00 0.00 0.00; Ta 1.30 -0.31 -1.91; Bi -2.26 0.05 -1.30; Ta 0.18 2.28 -1.64; Ta -0.78 -2.50 -1.85; Ta 2.11 -3.03 -1.71; Bi 3.90 -0.98 -0.69"}, "saddle of the exchange": {"energy_over_the_lowest_site_eV": 0.183, "nearest_neighbours_A": "1 Ta at 2.25, 1 Ta at 2.37, 1 Bi at 2.52, 1 Ta at 2.64", "height_over_the_clean_slab's_outermost_atom_A": -0.08, "most_displaced_atom_of_the_slab": "Bi, by 1.20 Å, with its neighbours 1 Ta at 2.84, 1 Ta at 2.88, 1 Ta at 2.93, 1 Ta at 3.14, 1 Ta at 3.21 Å", "adatom's_Bader_charge_e": -0.81, "adatom's_Hirshfeld_moment_muB": 0.79, "cell's_moment_muB": 0.66, "adatom's_rough_share_of_the_motion_along_the_path": 0.83, "atoms_around_the_adatom_A": "Co 0.00 0.00 0.00; Ta -1.89 -1.01 -0.69; Ta 1.17 1.97 -0.62; Bi 2.34 -0.74 0.56; Ta -1.79 1.84 -0.62; Ta 0.02 0.33 -2.70; Ta 0.09 -3.22 -0.62; Ta 1.09 -2.30 -2.91; Ta 2.90 0.26 -2.73; Ta -2.77 0.35 -2.91; Ta -1.75 -2.44 -2.92"}, "end of the exchange": {"energy_over_the_lowest_site_eV": -1.67, "nearest_neighbours_A": "1 Ta at 2.52, 2 Ta at 2.56, 1 Ta at 2.58, 1 Bi at 2.62, 2 Ta at 2.82", "height_over_the_clean_slab's_outermost_atom_A": -0.99, "most_displaced_atom_of_the_slab": "Bi, by 1.73 Å, with its neighbours 1 Co at 2.62, 1 Ta at 2.94, 2 Ta at 3.07 Å", "place": "in the place of the atom that it pushed out", "adatom's_Bader_charge_e": -0.91, "adatom's_Hirshfeld_moment_muB": 1.23, "cell's_moment_muB": 1.24, "atoms_around_the_adatom_A": "Co 0.00 0.00 0.00; Ta 0.92 1.30 -1.96; Ta 2.54 -0.06 0.30; Ta -0.90 2.37 0.30; Ta -1.00 -1.42 -1.90; Bi -0.68 -0.96 2.35; Ta 0.83 -2.68 0.31; Ta -2.80 -0.11 0.31; Ta 1.86 -1.43 -1.96; Ta -1.96 1.28 -1.96; Ta 1.86 2.63 0.36; Ta -1.96 -2.78 0.43"}, "other site 1": {"energy_over_the_lowest_site_eV": 0.051, "nearest_neighbours_A": "1 Ta at 2.34, 1 Ta at 2.46, 1 Ta at 2.47", "height_over_the_clean_slab's_outermost_atom_A": 0.51, "most_displaced_atom_of_the_slab": "Bi, by 1.05 Å, with its neighbours 1 Ta at 2.86, 1 Ta at 2.89, 1 Ta at 2.93, 1 Ta at 3.06, 1 Ta at 3.11, 1 Ta at 3.39 Å", "adatom's_Bader_charge_e": -0.62, "adatom's_Hirshfeld_moment_muB": 1.33, "cell's_moment_muB": 1.29, "atoms_around_the_adatom_A": "Co 0.00 0.00 0.00; Ta 1.42 1.35 -1.28; Ta 1.51 -1.55 -1.17; Ta -1.37 -1.64 -1.23; Bi -2.28 1.15 -0.55; Ta -0.34 0.00 -3.30; Ta -0.34 3.74 -1.16"}, "other site 2": {"energy_over_the_lowest_site_eV": 0.051, "nearest_neighbours_A": "1 Ta at 2.41, 1 Ta at 2.42, 1 Ta at 2.48", "height_over_the_clean_slab's_outermost_atom_A": 1.02, "most_displaced_atom_of_the_slab": "Bi, by 0.77 Å", "adatom's_Bader_charge_e": -0.58, "adatom's_Hirshfeld_moment_muB": 1.33, "cell's_moment_muB": 0.91, "atoms_around_the_adatom_A": "Co 0.00 0.00 0.00; Ta 1.31 1.06 -1.72; Ta -1.54 0.92 -1.63; Ta -0.50 -1.71 -1.73; Bi 2.36 -1.75 -1.09; Bi -3.42 -1.57 -1.14; Ta 0.57 -0.40 -3.96; Bi 1.19 3.88 -0.95"}, "other site 3": {"energy_over_the_lowest_site_eV": 0.09, "nearest_neighbours_A": "1 Ta at 2.38, 1 Ta at 2.40, 1 Bi at 2.53, 1 Ta at 2.54", "height_over_the_clean_slab's_outermost_atom_A": 0.6, "most_displaced_atom_of_the_slab": "Bi, by 1.03 Å, with its neighbours 1 Co at 2.53, 1 Ta at 2.86, 1 Ta at 2.88, 1 Ta at 3.10, 1 Ta at 3.15, 1 Ta at 3.24 Å", "adatom's_Bader_charge_e": -0.58, "adatom's_Hirshfeld_moment_muB": 1.29, "cell's_moment_muB": 1.13, "atoms_around_the_adatom_A": "Co 0.00 0.00 0.00; Ta -1.18 -1.63 -1.27; Ta -1.59 1.21 -1.33; Bi 2.00 1.50 -0.39; Ta 1.61 -1.49 -1.28; Ta 0.14 -0.11 -3.40; Ta 0.20 3.84 -1.35"}}, "in_the_other_searches": {"PBEsol": {"lowest site": {"nearest_neighbours_A": "2 Ta at 2.37, 1 Ta at 2.42", "size_of_the_adatom's_moment_muB": 0.0}, "saddle of the easiest hop": {"nearest_neighbours_A": "1 Ta at 2.19", "size_of_the_adatom's_moment_muB": 0.44}}, "RPBE": {"lowest site": {"nearest_neighbours_A": "1 Ta at 2.40, 1 Ta at 2.41, 1 Ta at 2.47", "size_of_the_adatom's_moment_muB": 0.0}}}, "clean_surface": {"work_function_eV": {"r²SCAN+rVV10": 4.08, "PBEsol": 4.09, "RPBE": 3.83}, "top_layer's_d_band_centre_from_the_Fermi_level_eV": {"r²SCAN+rVV10": {"Ta": 1.09}}}, "free_atom": {"moment_muB": {"r²SCAN+rVV10": 3.0, "PBEsol": 3.0, "RPBE": 3.0}}, "notes_on_the_results": {"doubts": ["The search met a structure in which the atom has gone beneath the surface, or displaced or reacted with its atoms, and which is 1.67 eV lower in r²SCAN+rVV10, 1.90 eV lower in PBEsol and 1.66 eV lower in RPBE. So any barriers are those of a metastable adatom. In r²SCAN+rVV10 that structure is the exchange's end.", "In r²SCAN+rVV10 and RPBE a path between sites that is lower than the hop leads down into a rearranged structure, on the corrected potential. It wasn't counted as a hop, so the atom may well sink or react before it hops, and no rates are given.", "At the lowest site an atom far from the adatom has moved by 0.6 Å, so its energy probably depends on the cell's size.", "At the saddle of the hop an atom far from the adatom has moved by 0.8 Å, so its energy probably depends on the cell's size.", "At the other site 2 an atom far from the adatom has moved by 0.8 Å, so its energy probably depends on the cell's size.", "The methods give the adatom unlike spins at its lowest site, with 1.4 μB in r²SCAN+rVV10, 0.0 μB in PBEsol and 0.0 μB in RPBE."]}, "run_times": ["r²SCAN+rVV10 relaxation of a bulk metal in the DFT code (1 atoms): 12 s on 8 vCPUs (AMD EPYC).", "r²SCAN+rVV10 relaxation of a clean slab (64 atoms): 1,118 s on 16 vCPUs (AMD EPYC).", "search for sites and paths on the learned potential PET-OMat-S v1.0.0 (65 atoms): 372 s on 8 vCPUs (AMD EPYC).", "r²SCAN+rVV10 single points that steer the search in the DFT code, 20 runs (65 atoms): 595 to 2,516 s each on 16 vCPUs (AMD EPYC, AMD EPYC 9755, Intel Xeon, Intel Xeon 6975P-C).", "search for sites and paths on the learned potential PET-OMat-S v1.0.0, corrected to the DFT points so far (65 atoms): 1,876 s on 8 vCPUs (AMD EPYC).", "search for sites and paths on the learned potential PET-OMat-S v1.0.0, corrected to the DFT points so far, 24 runs (65 atoms): 479 to 2,536 s each on 16 vCPUs (AMD EPYC, Intel Xeon).", "r²SCAN+rVV10 points that settle a minimum, and its search for lower states, in the DFT code, 4 runs (65 atoms): 70 to 125 s each on one H100.", "r²SCAN+rVV10 points that settle a minimum, and its search for lower states, in the DFT code, 3 runs (65 atoms): 1,579 to 2,932 s each on 16 vCPUs (AMD EPYC, Intel Xeon).", "r²SCAN+rVV10 points that settle a saddle, and its search for lower states, in the DFT code, 6 runs (65 atoms): 102 to 173 s each on one H100.", "r²SCAN+rVV10 single points that steer the search in the DFT code, 3 runs (65 atoms): 22 to 35 s each on one H100.", "r²SCAN+rVV10 single point of a clean slab, with the search for lower states, in the DFT code (64 atoms): 2,647 s on 16 vCPUs (AMD EPYC 9755).", "r²SCAN+rVV10 states of a free atom in the DFT code (1 atoms): 152 s on 8 vCPUs (AMD EPYC).", "r²SCAN+rVV10 single points for the adatom's vibrations in the DFT code (65 atoms): 2,025 s on 16 vCPUs (AMD EPYC).", "r²SCAN+rVV10 single points for the adatom's vibrations in the DFT code (65 atoms): 87 s on one H100.", "PBEsol relaxation of a bulk metal in the DFT code (1 atoms): 8 s on 8 vCPUs (AMD EPYC).", "PBEsol relaxation of a clean slab, 2 runs (64 atoms): 104 to 1,097 s each on 16 vCPUs (Intel Xeon).", "PBEsol single point of a clean slab, with the search for lower states, in the DFT code (64 atoms): 557 s on 16 vCPUs (AMD EPYC).", "PBEsol states of a free atom in the DFT code (1 atoms): 26 s on 8 vCPUs (AMD EPYC).", "PBEsol points that settle a minimum, and its search for lower states, in the DFT code (65 atoms): 1,092 s on 16 vCPUs (Intel Xeon).", "PBEsol points that settle a saddle, and its search for lower states, in the DFT code, 5 runs (65 atoms): 55 to 83 s each on one H100.", "PBEsol points that settle a minimum, and its search for lower states, in the DFT code, 4 runs (65 atoms): 57 to 103 s each on one H100.", "PBEsol single points that steer the search in the DFT code, 13 runs (65 atoms): 12 to 33 s each on one H100.", "RPBE relaxation of a bulk metal in the DFT code (1 atoms): 9 s on 8 vCPUs (AMD EPYC).", "RPBE relaxation of a clean slab, 2 runs (64 atoms): 44 to 971 s each on 16 vCPUs (Intel Xeon, Intel Xeon 6975P-C).", "RPBE single point of a clean slab, with the search for lower states, in the DFT code (64 atoms): 834 s on 16 vCPUs (Intel Xeon 6975P-C).", "RPBE states of a free atom in the DFT code (1 atoms): 30 s on 8 vCPUs (AMD EPYC).", "RPBE points that settle a minimum, and its search for lower states, in the DFT code (65 atoms): 884 s on 16 vCPUs (Intel Xeon).", "RPBE points that settle a saddle, and its search for lower states, in the DFT code, 12 runs (65 atoms): 43 to 111 s each on one H100.", "RPBE points that settle a minimum, and its search for lower states, in the DFT code, 4 runs (65 atoms): 51 to 80 s each on one H100.", "RPBE single points that steer the search in the DFT code, 20 runs (65 atoms): 14 to 32 s each on one H100.", "r²SCAN+rVV10 relaxation of a clean slab (64 atoms): 19 s on one H100.", "r²SCAN+rVV10 single point of a clean slab, with the search for lower states, in the DFT code (64 atoms): 50 s on one H100.", "PBEsol relaxation of a clean slab (64 atoms): 17 s on one H100.", "PBEsol single point of a clean slab, with the search for lower states, in the DFT code (64 atoms): 26 s on one H100.", "RPBE relaxation of a clean slab (64 atoms): 33 s on one H100.", "RPBE single point of a clean slab, with the search for lower states, in the DFT code (64 atoms): 27 s on one H100."]}